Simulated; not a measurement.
{"formula": "BaNiNpS3", "space_group": "Cmcm", "property": "relaxed structure and formation energy", "method": {"name": "r²SCAN", "program": "dft", "known_error": "On compounds of Pa to Cm in our tests, with or without rVV10, it missed over 50 measured formation enthalpies by 0.07 to 0.08 eV per atom and 147 volumes by 2.2% on average."}, "notes": ["A learned potential took the relaxation's first steps, and DFT finished it. No distortion of lower symmetry was looked for, except any that an order of spins or orbitals brings, so the crystal may be unstable against one.", "The values with spin–orbit coupling rest on a further run, with no atom moved and the spins started along c. All the others leave it out. With Pa to Cm we haven't tested the coupling's effect on the formation energy against measurement, and it can differ much between functionals and between programs.", "The hull is built from a list of measured and predicted phases of these elements, in the same method. Most of those were relaxed by a learned potential and then loosely by DFT, which in a few left the potential's cell as it was.", "In our tests the cohesive energies of 22 transition metals missed by 0.4 eV per atom on average, and a compound carries its elements' errors in proportion.", "In our tests the cohesive energies of Th to Cm missed by up to 1 eV per atom.", "A label such as S1 counts that element's sites, in the structure's order.", "The formation energy is relative to bcc Ba, ferromagnetic fcc Ni, α-Np and orthorhombic S₈.", "Our list of phases has no other structure of this formula, so none was compared.", "A partly filled 5f shell has several states in r²SCAN, and a calculation can end in one that is up to 0.1 eV per atom above the lowest, with another gap and another ranking of the magnetic orders.", "The moments on neptunium are the spins alone, without the orbital moment, which opposes the spin and is usually as large or larger. The real moments on neptunium, and their order, may be quite different, or they may vanish.", "Neptunium has no stable isotope, so this crystal is radioactive.", "Its two gaps alone don't show whether spin–orbit coupling has inverted the bands.", "r²SCAN can choose the wrong magnetic order, or give one to a crystal that really has none."], "caution": "Some of these results are doubtful; see the notes after them.", "values": {"formation_energy_eV_per_atom": -1.833, "energy_above_hull_meV_per_atom": 0, "cohesive_energy_eV_per_atom": 5.15, "band_gap_eV": 0.12, "gap_is_direct": true, "least_direct_gap_eV": 0.12, "density_g_per_cm3": 6.44, "volume_Å3_per_atom": 22.75, "magnetic_order": "ferrimagnetic", "kind_of_order_is_decided_in_this_method": false, "net_moment_μB_per_formula_unit": 3.0, "formation_energy_with_spin_orbit_eV_per_atom": -1.818, "band_gap_with_spin_orbit_eV": 0.15, "dimensions_of_bonding": 3, "is_polar": false, "nearest_neighbours_Å": {"Ni–S": 2.28, "Np–S": 2.67, "Ba–S": 3.13}, "neighbours": {"Ba": "8 S (2 at 3.13, 4 at 3.22 and 2 at 3.58 Å)", "Ni": "4 S (2 at 2.28 and 2 at 2.33 Å) [NiS₄ tetrahedron, angles 107 to 117°]", "Np": "6 S (2 at 2.67 and 4 at 2.75 Å) [NpS₆ octahedron, angles 87 to 93°]", "S1": "2 Ni at 2.33 Å (117° apart), 2 Np at 2.67 Å and 2 Ba at 3.13 Å", "S2": "1 Ni at 2.28 Å, 2 Np at 2.75 Å and 3 Ba (2 at 3.22 and 1 at 3.58 Å)"}, "shortest_distances_of_other_pairs_Å": {"Ni–Np": 3.26, "Ba–Ni": 3.63, "Ba–Ba": 3.98, "Ni–Ni": 3.98, "Np–Np": 3.98}, "lowest_mixture_of_other_formulas": [{"formula": "BaNpS3", "space_group": "Pnma", "share_of_atoms": 0.833, "formation_energy_eV_per_atom": -2.18, "structure_is_by_analogy": true}, {"formula": "Ni", "share_of_atoms": 0.167}], "energy_above_that_mixture_meV_per_atom": -16}, "structure": {"cell": {"a": 3.983, "b": 13.446, "c": 10.197}, "sites": [["Ba", "4c", 0, 0.2603, 0.25], ["Ni", "4c", 0, 0.5305, 0.25], ["Np", "4a", 0, 0, 0], ["S", "4c", 0, 0.9402, 0.25], ["S", "8f", 0, 0.3691, 0.5701]], "relaxed_in": "r²SCAN", "before_relaxation": {"source": "a calculated one from the Alexandria database", "space_group": "Cmcm", "cell": {"a": 3.973, "b": 13.503, "c": 10.129}, "sites": [["Ba", "4c", 0, 0.26, 0.25], ["Ni", "4c", 0, 0.531, 0.25], ["Np", "4a", 0, 0, 0], ["S", "4c", 0, 0.9406, 0.25], ["S", "8f", 0, 0.3706, 0.5667]]}}, "notes_on_the_results": {"notes": ["Through its 8 S, Ba shares faces with 2 Ba, edges with 4 Ba, 3 Ni and 6 Np, and corners with 4 Ni and 4 Np. Through its 4 S, Ni shares edges with 3 Ba and 4 Np, and corners with 4 Ba and 2 Ni (Ni–S–Ni 117°). Through its 6 S, Np shares edges with 6 Ba, 4 Ni and 2 Np, and corners with 4 Ba and 2 Np (Np–S–Np 145°).", "The relaxed crystal is itself among the listed phases, one from Alexandria.", "The magnetic order is undecided, since the lowest states are too close to rank with confidence.", "The gap depends on the order: in r²SCAN and on the same k-points, another state, with opposed spins and no net moment, has a gap that is 0.12 eV wider.", "The band gap is direct, at the zone-boundary point k = (0, 1, 0). Both edges of the gap belong to the majority spin. r²SCAN puts the filled 5f levels of neptunium too high and the empty ones too low, so the real gap may be much wider than r²SCAN's. Here k is in the reciprocal axes of the conventional cell."]}, "run_times": {"relaxation_and_ground_state": ["The learned potential PET-OMat, first guess at the structure, which DFT may not use (12 atoms): 11 s on 4 vCPUs (AMD EPYC).", "r²SCAN single point, 10 runs (spin-polarised): from 91 s (12 atoms, 40 k-points, light settings) to 13 min (24 atoms, 20 k-points, light settings) on 4 vCPUs (Intel Xeon), summing to 43 min.", "r²SCAN single point, 8 runs (spin-polarised): from 32 s to 1.7 min (both of those: 24 atoms, 30 k-points, light settings) on 16 vCPUs, summing to 8.1 min.", "r²SCAN relaxation, 2 runs (12 atoms, spin-polarised): 1.8 min (80 k-points, 7 steps) and 5.7 min (180 k-points, 6 steps) on 16 vCPUs.", "r²SCAN single point with band energies, 2 runs (12 atoms, 180 k-points, spin-polarised): 39 s (bands at 4 k-points) and 63 s (bands at 99 k-points) on 16 vCPUs.", "r²SCAN single point with band energies (12 atoms, 40 k-points, bands at 14 k-points, spin-polarised): 2.0 min on 4 vCPUs (Intel Xeon).", "r²SCAN+SOC single point with band energies, 2 runs (12 atoms, 40 k-points): 2.1 min (bands at 14 k-points) and 4.1 min (with a search for the band edges over many further k-points) on 16 vCPUs (AMD EPYC).", "Together these used 9.2 vCPU-hours."]}}